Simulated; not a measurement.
{"formula": "KC6OF5·2H2O", "space_group": "C2/c", "property": "refractive index and optical absorption", "method": {"name": "r²SCAN+rVV10 by independent particles, moved to HSE06's gap, without excitons, local fields, phonons or spin–orbit coupling", "program": "dft", "known_error": "In our tests on 54 crystals with direct gaps over 1.2 eV, it missed the refractive index measured below the gap by 3% on average, while Abbe numbers were about a quarter too high, and absorption near the edge was often only half the measured."}, "notes": ["Local fields, which are strong in a molecule or a molecular ion, would lower the index most along its bonds, and can halve the birefringence, though they hardly changed a carbonate's.", "The onsets share the error of HSE06's gap. In our tests on 150 semiconductors to which it gave 1 to 4 eV, HSE06 missed the measured gap by 0.3 eV on average, and was up to about 1 eV too narrow in ionic ones.", "The remaining notes are on the crystal's structure and ground state.", "The gap in r²SCAN+rVV10 is typically 20 to 30% too narrow, by our tests."], "structure": {"cell": {"a": 9.208, "b": 18.147, "c": 6.775, "beta": 132.77}, "sites": [["K", "4e", 0, 0.0684, 0.25], ["H", "8f", 0.1616, 0.4772, 0.7464], ["H", "8f", 0.1628, 0.4634, 0.0833], ["C", "4e", 0, 0.6471, 0.25], ["C", "4e", 0, 0.8041, 0.25], ["C", "8f", 0.0674, 0.2348, 0.6496], ["C", "8f", 0.0682, 0.311, 0.6517], ["O", "4e", 0, 0.5752, 0.25], ["O", "8f", 0.2496, 0.4895, 0.2552], ["F", "4e", 0, 0.8781, 0.25], ["F", "8f", 0.135, 0.1981, 0.5538], ["F", "8f", 0.1404, 0.3467, 0.5602]], "relaxed_in": "r²SCAN+rVV10", "starting_structure": "a calculated one from the Materials Cloud three-dimensional crystals database, as copied in the data set Massive Atomic Diversity"}, "values": {"refractive_index_at_long_wavelengths": 1.61, "electronic_permittivity": 2.59, "refractive_index_at_589_nm": 1.64, "refractive_index_at_589_nm_by_polarisation": {"at 66° from a": 1.43, "at 23° from c": 1.7, "along b": 1.77}, "birefringence_at_long_wavelengths": 0.3, "birefringence_at_589_nm": 0.335, "abbe_number": 28, "onset_of_direct_absorption_at_1_per_μm_eV": 4.91, "onset_above_band_gap_eV": 1.17, "onset_of_direct_absorption_at_10_per_μm_eV": 4.95, "direct_absorption_at_589_nm_per_μm": 0, "efficiency_of_an_ideal_solar_cell_0.5_μm_thick_by_direct_absorption_percent": 0.0}, "ground_state": {"method": "r²SCAN+rVV10", "program": "dft", "energy_above_hull_meV_per_atom": 336, "magnetic_order": "none"}, "notes_on_the_results": {"notes": ["Every transition is moved up by 0.97 eV, which makes the least direct gap 3.74 eV, as in HSE06. That is also its band gap.", "The transition across r²SCAN+rVV10's least direct gap, at Γ, is forbidden or nearly so: its Kane energy 2|p|²/m is under 0.01 eV. The first transition at that point whose mean Kane energy is 1 eV or more lies 1.66 eV higher.", "Direct absorption that is under 1 per μm, but can still matter in a thick piece, begins at the least direct gap of 3.74 eV.", "Some polarisation reaches 1 per μm at 4.90 eV, and at 5.32 eV all of them do, a spread of 0.42 eV. The first polarisation lies at 7° from a and the last at 64° from c, 76° apart.", "Up to 11 eV, the mean ε₂, smoothed by 0.1 eV, has peaks of 4.0 at 5.5 eV, 4.1 at 6.6 eV, 0.55 at 8.3 eV and 0.79 at 9.9 eV."]}, "run_times": {"this_property": ["HSE06 single point with band energies (38 atoms, 32 k-points, bands at 2 k-points): 28 s on 16 vCPUs (AMD EPYC).", "r²SCAN+rVV10 single point with independent-particle optics (38 atoms, 36 k-points, 18-point k-mesh for the optics, 188 bands, k·p interpolation between the k-points): 26 s on 16 vCPUs (AMD EPYC).", "r²SCAN+rVV10 single point with independent-particle optics (38 atoms, 36 k-points, 1 k-point for the optics, 55 empty bands): 20 s on 16 vCPUs (AMD EPYC).", "Together these used 20 vCPU-minutes."]}}